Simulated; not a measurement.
{"formula": "Rb2Rh3S4", "space_group": "Fmmm", "property": "relaxed structure and formation energy", "method": {"name": "r²SCAN", "program": "dft", "known_error": "On compounds other than oxides and halides in our tests, it missed measured formation enthalpies by 0.06 eV per atom and volumes by 1.6% on average. Its competing phases and elements may have used any of our builds. Put on one zero, their energies agreed within 0.13 meV per atom in nine of ten, but about one magnetic run in fifty ended in another state."}, "notes": ["A learned potential took the relaxation's first steps, and DFT finished it. No distortion of lower symmetry was looked for, except any that an order of spins or orbitals brings, so the crystal may be unstable against one.", "The hull is built from a list of measured and predicted phases of these elements, in the same method. Most of those were relaxed by a learned potential and then loosely by DFT, which in a few left the potential's cell as it was.", "In our tests the cohesive energies of 22 transition metals missed by 0.4 eV per atom on average, and a compound carries its elements' errors in proportion.", "A label such as Rh1 counts that element's sites, in the structure's order.", "The formation energy is relative to bcc Rb, fcc Rh and orthorhombic S₈.", "Our list of phases has no other structure of this formula, so none was compared.", "Its gap is called direct or indirect in the zone of the magnetic cell, which is twice as large as the crystal's primitive cell and folds its bands.", "The calculation leaves out spin–orbit coupling, which is strong on Rh, and can change or remove the moments, and with them the order and any gap.", "r²SCAN can choose the wrong magnetic order, or give one to a crystal that really has none."], "caution": "Some of these results are doubtful; see the notes after them.", "values": {"formation_energy_eV_per_atom": -0.835, "energy_above_hull_meV_per_atom": 0, "cohesive_energy_eV_per_atom": 4.13, "band_gap_eV": 0.24, "gap_is_direct": false, "least_direct_gap_eV": 0.58, "density_g_per_cm3": 4.66, "volume_Å3_per_atom": 24.04, "magnetic_order": "antiferromagnetic", "kind_of_order_is_decided_in_this_method": false, "net_moment_μB_per_formula_unit": 0.0, "dimensions_of_bonding": 3, "is_polar": false, "nearest_neighbours_Å": {"Rh–S": 2.33, "Rb–S": 3.49}, "neighbours": {"Rb": "8 S (2 at 3.49, 4 at 3.52 and 2 at 3.64 Å)", "Rh1": "4 S at 2.33 Å and 4 Rh at 2.98 Å [RhS₄ square, angles 85 to 95°]", "Rh2": "4 S at 2.34 Å and 4 Rh (2 at 2.98 and 2 at 3.01 Å) [RhS₄ square, angles 85 to 95°]", "S": "3 Rh (1 at 2.33 and 2 at 2.34 Å) and 4 Rb (1 at 3.49, 2 at 3.52 and 1 at 3.64 Å)"}, "shortest_distances_of_other_pairs_Å": {"Rb–Rh": 3.71, "Rb–Rb": 3.96}, "lowest_mixture_of_other_formulas": [{"formula": "RbRhS2", "space_group": "R-3m", "share_of_atoms": 0.889, "formation_energy_eV_per_atom": -0.904, "structure_is_from": "Alexandria"}, {"formula": "Rh", "share_of_atoms": 0.111}], "energy_above_that_mixture_meV_per_atom": -32}, "structure": {"cell": {"a": 6.011, "b": 10.294, "c": 13.989}, "sites": [["Rb", "8i", 0, 0, 0.342], ["Rh", "4a", 0, 0, 0], ["Rh", "8e", 0.25, 0.25, 0], ["S", "16m", 0, 0.1669, 0.1123]], "relaxed_in": "r²SCAN", "before_relaxation": {"source": "a calculated one from the Alexandria database", "space_group": "Fmmm", "cell": {"a": 6.067, "b": 10.125, "c": 14.205}, "sites": [["Rb", "8i", 0, 0, 0.342], ["Rh", "4a", 0, 0, 0], ["Rh", "8e", 0.25, 0.25, 0], ["S", "16m", 0, 0.169, 0.1124]]}}, "notes_on_the_results": {"notes": ["Through its 4 S, each Rh shares edges with 4 Rh. That count leaves out Rb.", "The relaxed crystal is itself among the listed phases, one from Alexandria.", "The magnetic order is undecided, since the lowest states are too close to rank with confidence.", "Calculated moments can open a gap as narrow as this crystal's in one that is really a metal, as r²SCAN's do in TaSe₂, though a real gap may also be wider."]}, "run_times": {"relaxation_and_ground_state": ["The learned potential PET-MAD, first guess at the structure, which DFT may not use (9 atoms): 17 s on 4 vCPUs (AMD EPYC).", "r²SCAN single point, 11 runs: from 11 s (9 atoms, 48 k-points, spin-polarised) to 50 s (18 atoms, 54 k-points, spin-polarised, light settings) on 4 vCPUs (Intel Xeon), summing to 4.8 min.", "r²SCAN single point, 6 runs (18 atoms, spin-polarised): from 6 s (60 k-points, light settings) to 95 s (96 k-points, light settings) on 16 vCPUs (Intel Xeon), summing to 3.8 min.", "r²SCAN relaxation (9 atoms, 192 k-points, spin-polarised, 5 steps): 21 s on 16 vCPUs (Intel Xeon).", "r²SCAN single point, 2 runs (9 atoms, 5×5×5 k-mesh, spin-polarised, light settings): 18 to 24 s each on 4 vCPUs (Intel Xeon).", "r²SCAN single point (18 atoms, 60 k-points, spin-polarised, light settings): 15 s on 16 vCPUs (Intel Xeon).", "r²SCAN single point with band energies, 2 runs (18 atoms, 96 k-points, spin-polarised): 25 s (bands at 71 k-points) and 34 s (bands at 29 k-points) on 16 vCPUs (Intel Xeon).", "Together these used 1.8 vCPU-hours."]}}